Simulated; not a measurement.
{"formula": "HfTa2Nb", "space_group": "Immm", "property": "Bader charges", "method": {"name": "r²SCAN, with Bader's analysis of the density", "program": "our DFT code", "known_error": "In our tests on over 100 crystals, our DFT code's and VASP's mean charges of an element differed by 0.01 e in the median, and by about 0.3 e at most, in perchlorates, where our DFT code's match a calculation with all the electrons."}, "notes": ["A Bader charge is not an oxidation state: in a salt it's usually smaller, and in an alloy it also counts how the atoms share the space.", "Our own script averages the atoms' charges, and gives any maximum of the density on a bond between two like atoms of a non-metal or metalloid to those atoms.", "Electrons between the atoms, as in an electride, count as an atom's unless the density has a maximum there.", "The values leave out spin–orbit coupling."], "values": {"mean_charges_e": {"Hf": 0.86, "Ta": -0.31, "Nb": -0.23}, "mean_basin_volumes_Å3": {"Hf": 16.1, "Ta": 20.4, "Nb": 18.8}}, "structure": {"cell": {"a": 3.354, "b": 4.805, "c": 9.402}, "sites": [["Hf", "2a", 0, 0, 0], ["Ta", "4j", 0.5, 0, 0.2633], ["Nb", "2c", 0.5, 0.5, 0]], "relaxed_in": "r²SCAN", "starting_structure": "a calculated one from the Alexandria database"}, "ground_state": {"method": "r²SCAN", "program": "our DFT code", "energy_above_hull_meV_per_atom": 74, "magnetic_order": "none"}, "run_times": {"this_property": ["Our DFT code, r²SCAN single point with Bader charges (4 atoms, 2,880 k-points): 28 s on 4 vCPUs (AMD EPYC)."]}}